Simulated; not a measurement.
{"formula": "Y5Sn13", "space_group": "Immm", "property": "optical response and colour of a metal", "method": {"name": "r²SCAN", "program": "dft", "known_error": "In our tests on 21 metals, its reflectance near 633 nm missed the measured one by 4 percentage points in the median, but by 19 to 28 in copper, TiN and AuAl₂, and in an earlier test by 38 in VN."}, "notes": ["The spectrum is that of independent particles, without local fields or spin–orbit coupling. The free electrons' damping isn't calculated, but taken as 0.1 eV. The transitions between bands are smeared by 0.1 eV, and their lifetimes, which would smooth peaks and dips, are left out.", "A reflectance is a flat surface's at normal incidence, and the colour is that of its mirror reflection in daylight. They and ε are means over polarisations. The film is free-standing and has that mean ε, and the sunlight is AM1.5G. The sphere is far smaller than the wavelength, and a value for a range is a mean over photon energy.", "The lowest plasmon is taken as the first energy at which ε₁ rises through zero with an ε₂ under 2, or under 5 if that zero is sharp. The strongest peak of energy loss can lie far higher. Over 8 eV ε₁ often grazes zero, so the plasmon can be many eV wide, and another zero could have counted. Its energy hasn't been tested against measurement.", "The remaining notes are on the crystal's structure and ground state.", "r²SCAN puts grey tin, the reference for Sn, about 0.1 eV per atom too far below white tin, the metal (against the real difference in Mehl et al., arXiv:2010.07168). So a metal's formation energy can be about 0.1 eV too high for each Sn atom, as our fit to measured intermetallics also finds, with a wide scatter. That changes its energy above the hull only where elemental Sn is a competing phase."], "values": {"unscreened_plasma_energy_of_free_electrons_eV": 3.91, "least_unscreened_plasma_energy_over_polarisations_eV": 1.95, "polarisation_of_plasmon_and_onset": "along a", "lowest_plasmon_eV": 14.0, "interband_onset_eV": null, "reflectance_percent": {"450 nm": 61, "550 nm": 63, "633 nm": 66, "650 nm": 67}, "permittivity_at_633_nm": {"ε1": -9.1, "ε2": 24}, "interband_ε2": {"0.5 eV": 108, "0.75 eV": 72, "1 eV": 50, "1.25 eV": 39, "1.5 eV": 34, "2 eV": 23, "3 eV": 16, "5 eV": 6.7}, "plasmonic_quality_−ε1/ε2_at_633_nm": 0.38, "colour_CIELAB": {"L*": 84, "a*": 1, "b*": 2, "C*": 2}, "sunlight_absorbed_by_an_opaque_piece_percent": 32, "daylight_through_a_10_nm_film_percent": 19, "width_of_hyperbolic_range_eV": 0.0, "absorption_of_a_small_sphere_in_water_um2_per_um3": {"400 to 700 nm": 13, "700 to 1350 nm": 3.4}, "mean_interband_ε2_from_800_to_2500_nm": 56}, "structure": {"cell": {"a": 4.375, "b": 4.42, "c": 49.05}, "sites": [["Y", "2a", 0, 0, 0], ["Y", "4i", 0, 0, 0.3974], ["Y", "4j", 0.5, 0, 0.3279], ["Sn", "2c", 0.5, 0.5, 0], ["Sn", "4i", 0, 0, 0.1164], ["Sn", "4i", 0, 0, 0.2204], ["Sn", "4i", 0, 0, 0.2792], ["Sn", "4j", 0.5, 0, 0.0526], ["Sn", "4j", 0.5, 0, 0.1569], ["Sn", "4j", 0.5, 0, 0.4477]], "relaxed_in": "r²SCAN", "starting_structure": "a guess, made by putting other elements into another crystal's structure, and relaxing or resizing it with learned potentials"}, "ground_state": {"method": "r²SCAN", "program": "dft", "energy_above_hull_meV_per_atom": 12, "magnetic_order": "none"}, "notes_on_the_results": {"notes": ["The free electrons' plasma energy is 3.91 eV (4.8 along a, 4.4 along b and 1.9 along c). The plasmon is given for light polarised along a, where the crystal conducts best. With the transitions between bands, the lowest plasmon lies at 14.00 eV, where that polarisation's ε₁ rises through zero and ε₂, with the free electrons' part, is 0.16.", "For light polarised along a, the ε₂ of the transitions between bands is already over 1 at 0.3 eV, the lowest energy that is looked at, so no onset is given. A clear window, in which it stays under 1 just above the plasmon, is looked for only where the plasmon lies under 5 eV.", "At 633 nm, depending on the polarisation, it reflects 67% along a, 69% along b and 62% along c, a contrast of 8 points by the unrounded values.", "The absorption of a small sphere of it in water has no strong, clear peak between 0.5 and 5 eV, but rises to 77 μm² per μm³ by 5 eV. The sphere's plasmon needs ε₁ near −3.5 and a small ε₂.", "From 0.3 eV, the lowest energy that is looked at, to 1.75 eV, ε₁ is negative for one polarisation and positive for another. But to count as hyperbolic it has to be larger in size than ε₂ in both, and no such range is 0.05 eV wide. Within that stretch it comes nearest at 1.44 eV, where ε is −21 + 35i along a, −18 + 36i along b and 7.2 + 37i along c."]}, "run_times": {"this_property": ["r²SCAN single point with independent-particle optics (18 atoms, 121 k-points, 275 bands, k·p interpolation between the k-points): 2.5 min on 16 vCPUs (AMD EPYC)."]}}